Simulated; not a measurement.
{"formula": "Rb2TlRuCl6", "space_group": "I4/m", "property": "effective masses", "method": {"name": "r²SCAN+rVV10 without spin–orbit coupling or phonons, as the bare bands' conductivity masses, averaged over each edge's carriers at 300 K", "program": "The DFT code and BoltzTraP2 26.3.1", "known_error": "We have no test on magnets or on bands as narrow as its holes', whose masses depend strongly on the functional, and whose real carriers often hop as small polarons."}, "notes": ["A carrier's mass is the harmonic mean over directions.", "The distance to the next band is the least at one k-point, among the states within 0.1 eV of the edge.", "The masses are averaged over magnetic domains.", "Spin–orbit coupling on its heavy atoms can change the masses markedly.", "The moments are held in their order, which a real crystal may have lost at 300 K. Another order, even of nearly the same energy, can halve or double a heavy mass.", "Values are capped at 50 mₑ. A heavier mass is only rough, and the interpolation's noise can make it far too light.", "The remaining notes are on the crystal's structure and ground state.", "Without a U, the gap in r²SCAN+rVV10 of a compound with moments on an open d shell can be several times too narrow.", "The magnetic orders were compared without spin–orbit coupling, which is strong on Ru, and can change which is lowest.", "r²SCAN+rVV10 can choose the wrong magnetic order, or give one to a crystal that really has none."], "caution": "Some of these results are doubtful; see the notes after them.", "structure": {"cell": {"a": 7.296, "c": 10.867}, "sites": [["Rb", "4d", 0, 0.5, 0.25], ["Tl", "2a", 0, 0, 0], ["Ru", "2b", 0, 0, 0.5], ["Cl", "4e", 0, 0, 0.278], ["Cl", "8h", 0.2155, 0.348, 0]], "relaxed_in": "r²SCAN+rVV10", "starting_structure": "a calculated one from the Open Quantum Materials Database"}, "values": {"electron_mass_mₑ": 2.1, "electron_masses_by_direction_mₑ": {"in the ab plane": 1.4, "along c": "over 50"}, "electron_density_of_states_mass_mₑ": 4.2, "effective_density_of_conduction_states_at_300_K_per_cm3": 2.1e+20, "distance_to_the_next_conduction_band_of_its_spin_eV": 1.0, "hole_mass_mₑ": 6.2, "hole_masses_by_direction_mₑ": {"in the ab plane": 8.8, "along c": 3.9}, "hole_density_of_states_mass_mₑ": 6.1, "effective_density_of_valence_states_at_300_K_per_cm3": 3.7e+20, "distance_to_the_next_valence_band_of_its_spin_eV": 0.0}, "ground_state": {"method": "r²SCAN+rVV10", "program": "dft", "energy_above_hull_meV_per_atom": 41, "magnetic_order": "antiferromagnetic"}, "notes_on_the_results": {"notes": ["Electrons: 1.43 mₑ in the ab plane and 320 along c, with a harmonic mean of 2.14. Their density-of-states mass, with all bands and valleys, is 4.16 mₑ. At the edge's own wavevector, the next band of its spin lies 1.06 eV higher. Among the states within 0.1 eV of the edge, that vertical distance falls to about 1.00 eV.", "The gap of these bands, 0.55 eV, is well under HSE06's, 2.02, so their edges may be other states than the real ones, or have other shapes.", "The magnetic cell is twice as large as the crystal's primitive cell. That folds the bands, so the next band can be the same one, brought from another wavevector."]}, "run_times": {"this_property": ["r²SCAN+rVV10 single point with band energies, 6 runs (20 atoms, 64 k-points, spin-polarised): from 10 s (bands at 33 k-points) to 2.6 min (bands at 320 k-points) on 16 vCPUs, summing to 7.9 min.", "BoltzTraP2, band interpolation and Boltzmann transport (20 atoms, 10 bands, 470 irreducible k-points): 5 s on 4 vCPUs (AMD EPYC).", "Together these used 2.1 vCPU-hours."]}}